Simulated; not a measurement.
{"formula": "PdPt4Au2", "space_group": "Cmmm", "property": "electric field gradients and quadrupole couplings", "method": {"name": "r²SCAN", "program": "our DFT code", "known_error": "These runs use's own PAW data, which differ from the ground state's."}, "notes": ["The gradients are for atoms at rest. Vzz is the tensor's principal value of largest size. A coupling is the size of eQVzz/h, for the isotope's tabulated quadrupole moment Q (Stone, IAEA, INDC(NDS)-0833, 2021). A site's number counts its element's sites in the structure's order.", "Spin–orbit coupling is left out, which can move the gradients at and beside Pt and Au. In our tests it moved some heavy elements' by next to nothing, and Bi's in Bi₂Se₃ by over half."], "caution": "Some of these results are doubtful; see the notes after them.", "values": {"sites": {"Pd": {"Vzz_1e21_V_per_m2": 3.73, "asymmetry": 0.01, "isotope": "105Pd", "quadrupole_coupling_size_MHz": 59.5, "highest_NQR_line_MHz": 17.8}, "Pt1": {"Vzz_1e21_V_per_m2": null}, "Pt2": {"Vzz_1e21_V_per_m2": null}, "Au": {"Vzz_1e21_V_per_m2": 2.6, "asymmetry": 0.42, "Vzz_axis": "along c (towards a neighbouring Au)", "isotope": "197Au", "quadrupole_coupling_size_MHz": 34.4, "highest_NQR_line_MHz": 17.7}}}, "structure": {"cell": {"a": 2.794, "b": 28.907, "c": 2.781}, "sites": [["Pd", "2a", 0, 0, 0], ["Pt", "4i", 0, 0.1347, 0], ["Pt", "4j", 0, 0.4331, 0.5], ["Au", "4j", 0, 0.2922, 0.5]], "relaxed_in": "r²SCAN", "starting_structure": "a calculated one from the Alexandria database"}, "ground_state": {"method": "r²SCAN", "program": "our DFT code", "energy_above_hull_meV_per_atom": 67, "magnetic_order": "none"}, "notes_on_the_results": {"notes": ["In 10²¹ V/m², Vzz comes out as −0.88 (asymmetry 0.12) at Pt1 and −0.68 (asymmetry 0.78) at Pt2. That isn't given as a value, since it changes much with the k-points.", "By Löwdin's projections in our DFT code, Au's d orbitals hold 9.73 electrons, and dxy + dx²−y² − (dxz + dyz)/2 − dz² is −0.02, with z along the axis of Vzz. These counts move charge from anions to cations, so they compare only between sites with like neighbours, and to about 0.03 electron. A positive imbalance makes Vzz more positive, but uneven p orbitals, which aren't counted, often outweigh it.", "The gradient at Pd is what is left of large parts that cancel. In our repeats of gradients over 0.3 × 10²¹ V/m² that passed our other checks, our DFT code's and VASP's sizes differed by over a quarter at 3 of 36 sites of Pd.", "The gradient at Au is less sure than the known error says. Those of linear gold(I) were 11 to 38% too small, and those of square-planar gold(III) up to 1.9 mm/s off, most of all where the measured one is near zero.", "At Pd, a coarser mesh of k-points may change the gradient by up to a quarter, or by 0.04 × 10²¹ V/m² where it is small."]}, "run_times": {"this_property": ["Our DFT code, r²SCAN single point with electric field gradients (7 atoms, 3,360 k-points): 1.8 min on 4 vCPUs (Intel Xeon).", "Our DFT code, r²SCAN single point with electric field gradients on a coarser k-mesh as a check (7 atoms, 1,824 k-points): 2.0 min on 4 vCPUs (Intel Xeon).", "Our DFT code, r²SCAN single point (7 atoms, 784 k-points): 42 s on 4 vCPUs (AMD EPYC).", "Together these used 18 vCPU-minutes."]}}